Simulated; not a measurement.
{"formula": "Tl2Ag3(PO4)3", "space_group": "C2/c", "property": "relaxed structure and formation energy", "method": {"name": "r²SCAN", "program": "our DFT code", "known_error": "On oxides and halides in our tests, it missed measured formation enthalpies by 0.07 eV per atom and volumes by 1% on average. Its competing phases and elements may have used any of our builds. Put on one zero, their energies agreed within 0.13 meV per atom in nine of ten, but about one magnetic run in fifty ended in another state."}, "notes": ["The values with spin–orbit coupling rest on a further run, with no atom moved. All the others leave it out. In our tests on six compounds, our DFT code and VASP differed by 0.01 eV per atom on average in the coupling's effect on the formation energy.", "The hull is built from a list of measured and predicted phases of these elements, in the same method. Most of those were relaxed by a learned potential and then loosely by DFT, which in a few left the potential's cell as it was.", "In our tests the cohesive energies of 22 transition metals missed by 0.4 eV per atom on average, and a compound carries its elements' errors in proportion.", "Without spin–orbit coupling, which lowers free atoms of Tl, Pb, Bi and Po, the cohesive energy is too high.", "A label such as Ag1 counts that element's sites, in the structure's order.", "The formation energy is relative to hcp Tl, fcc Ag, black P (measured enthalpies usually start from red P or else from white P, which lies higher) and O₂ molecules.", "Our list of phases has no other structure of this formula, so none was compared.", "r²SCAN puts Cu's and Ag's filled d levels too high, so such a compound's gap is typically 0.8 to 1.5 eV too narrow, and can close."], "values": {"formation_energy_eV_per_atom": -1.551, "energy_above_hull_meV_per_atom": 1, "cohesive_energy_eV_per_atom": 4.4, "band_gap_eV": 0.81, "gap_is_direct": false, "least_direct_gap_eV": 0.82, "density_g_per_cm3": 6.57, "volume_Å3_per_atom": 12.85, "magnetic_order": "none", "formation_energy_with_spin_orbit_eV_per_atom": -1.538, "band_gap_with_spin_orbit_eV": 0.77, "least_direct_gap_with_spin_orbit_eV": 0.77, "dimensions_of_bonding": 3, "is_polar": false, "nearest_neighbours_Å": {"P–O": 1.52, "Tl–O": 2.17, "Ag–O": 2.43}, "neighbours": {"Tl": "6 O at 2.17 to 2.34 Å [TlO₆ octahedron, angles 79 to 114°]", "Ag1": "6 O (2 at 2.43, 2 at 2.49 and 2 at 2.71 Å) [AgO₆ octahedron, uneven bonds, angles 75 to 105°; 2 more O at 3.23 Å]", "Ag2": "8 O (2 at 2.52, 4 at 2.57 and 2 at 2.98 Å)", "Ag3": "8 O (4 at 2.50 to 2.52 and 4 at 2.87 to 3.00 Å) [4 more O at 3.56 to 3.65 Å]", "P1 and P2": "4 O at 1.52 to 1.57 Å", "O1": "1 P at 1.54 Å, 1 Tl at 2.25 Å (P–O–Tl 132°) and 2 Ag at 2.57 and 2.87 Å", "O2 and O4": "1 P at 1.55 to 1.56 Å, 1 Tl at 2.17 to 2.20 Å (P–O–Tl 117 to 132°) and 2 Ag (1 at 2.43 to 2.57 and 1 at 2.98 to 3.00 Å)", "O3": "1 P at 1.52 Å and 3 Ag (1 at 2.49, 1 at 2.52 and 1 at 2.71 Å)", "O5": "1 P at 1.57 Å, 1 Tl at 2.24 Å (P–O–Tl 122°) and 2 Ag at 2.50 and 2.52 Å", "O6": "1 P at 1.55 Å and 2 Tl at 2.31 and 2.34 Å"}, "shortest_distances_of_other_pairs_Å": {"Ag–Ag": 3.21, "Tl–Tl": 3.51, "Tl–Ag": 3.63}, "lowest_mixture_of_other_formulas": [{"formula": "TlPO4", "space_group": "Cmcm", "share_of_atoms": 0.6, "formation_energy_eV_per_atom": -1.764, "structure_is_from": "the Materials Project"}, {"formula": "Ag3PO4", "space_group": "C2/c", "share_of_atoms": 0.4, "formation_energy_eV_per_atom": -1.234, "structure_is_by_analogy": true}], "energy_above_that_mixture_meV_per_atom": 1}, "measured": ["Measured at an unlisted temperature: a = 13.138 Å, b = 13.111 Å, c = 6.725 Å and β = 114.62° (Dietrich et al., Zeitschrift für Kristallographie - New Crystal Structures 226, 7, 2011; COD 8103184). The relaxed volume is 2.4% smaller. In the measured cell, the relaxed fractional coordinates put the farthest atom 0.33 Å from its measured place. One Ag atom's 3 nearest Ag in the measured crystal lie at a mean of 3.41 Å, and in the relaxed one the same atoms lie at a mean of 3.55 Å. Either the calculation or the measurement may be at fault, since published coordinates are often much less sure than the cell.", "Measured: volume 13.16 Å³/atom (293 K, diffraction)."], "structure": {"cell": {"a": 12.88, "b": 13.044, "c": 6.727, "beta": 114.53}, "sites": [["Tl", "8f", 0.2291, 0.3463, 0.1616], ["Ag", "4a", 0, 0, 0], ["Ag", "4e", 0, 0.2097, 0.25], ["Ag", "4e", 0, 0.5089, 0.25], ["P", "4e", 0, 0.7746, 0.25], ["P", "8f", 0.2327, 0.398, 0.6327], ["O", "8f", 0.0504, 0.2934, 0.9551], ["O", "8f", 0.0864, 0.1508, 0.719], ["O", "8f", 0.1492, 0.071, 0.3432], ["O", "8f", 0.1673, 0.3361, 0.4201], ["O", "8f", 0.1586, 0.4948, 0.624], ["O", "8f", 0.2637, 0.17, 0.1749]], "relaxed_in": "r²SCAN", "before_relaxation": {"source": "a measured one from the Crystallography Open Database", "space_group": "C2/c", "cell": {"a": 13.138, "b": 13.111, "c": 6.725, "beta": 114.62}, "sites": [["Tl", "8f", 0.2388, 0.3441, 0.1699], ["Ag", "4a", 0, 0, 0], ["Ag", "4e", 0, 0.2242, 0.25], ["Ag", "4e", 0, 0.4888, 0.25], ["P", "4e", 0, 0.7621, 0.25], ["P", "8f", 0.2494, 0.3979, 0.6476], ["O", "8f", 0.0558, 0.3059, 0.952], ["O", "8f", 0.0821, 0.1659, 0.704], ["O", "8f", 0.1329, 0.0793, 0.326], ["O", "8f", 0.18, 0.3406, 0.432], ["O", "8f", 0.1859, 0.4969, 0.65], ["O", "8f", 0.2499, 0.1699, 0.162]]}}, "notes_on_the_results": {"notes": ["DFT reaches this structure both by itself and after a learned potential has taken the relaxation's first steps. No distortion of lower symmetry was looked for, except any that an order of spins or orbitals brings, so the crystal may be unstable against one.", "Through its 6 O, Tl shares edges with 1 Tl and 3 Ag, and corners with 2 Ag and 6 P. Through its 6 O, Ag1 shares faces with 2 Ag, edges with 2 Ag, and corners with 2 Tl and 6 P. Through its 8 O, Ag2 shares faces with 2 Ag, edges with 2 Tl, 1 Ag and 2 P, and corners with 2 Tl, 2 Ag and 4 P. Through its 8 O, Ag3 shares edges with 4 Tl, 3 Ag and 3 P, and corners with 2 Ag and 2 P. Through its 4 O, P1 shares edges with 3 Ag, and corners with 4 Tl and 2 Ag. Through its 4 O, P2 shares an edge with 1 Ag, and corners with 4 Tl and 5 Ag.", "The Ag₃PO₄ in the mixture lies 12 meV per atom below a measured form, which is in space group P-43n (COD 1007043).", "The relaxed crystal is itself among the listed phases, one from the Materials Project, and the Materials Project or the COD lists a sample in its space group.", "No lower state came from starting with parallel or opposed spins.", "The band gap is indirect, from the zone-boundary point k = (0.5, 0.5, 0) to Γ. The least direct gap lies at Γ. Here k is in the reciprocal axes of the conventional cell."]}, "run_times": {"relaxation_and_ground_state": ["The learned potential PET-MAD, first guess at the structure, which DFT may not use (40 atoms): 17 s on 4 vCPUs (AMD EPYC).", "Our DFT code, r²SCAN single point, 6 runs (40 atoms): from 14 s (18 k-points, spin-polarised) to 25 s (96 k-points) on 16 vCPUs (AMD EPYC), summing to 1.9 min.", "Our DFT code, r²SCAN single point, 2 runs (40 atoms, 24 k-points): 14 s (light settings) and 21 s on 4 vCPUs (AMD EPYC).", "Our DFT code, r²SCAN relaxation, 2 runs (40 atoms, 7 steps): 18 s (18 k-points) and 25 s (40 k-points) on 16 vCPUs (AMD EPYC).", "Our DFT code, r²SCAN single point with band energies, 2 runs (40 atoms, 45 k-points): 15 s (bands at 12 k-points) and 35 s (bands at 92 k-points) on 16 vCPUs (AMD EPYC).", "Our DFT code, r²SCAN+SOC single point with band energies (40 atoms, 24 k-points, bands at 11 k-points): 41 s on 16 vCPUs (AMD EPYC).", "Together these used 70 vCPU-minutes."]}}